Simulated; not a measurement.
{"formula": "BaO", "space_group": "P6_3/mmc", "property": "dielectric response", "method": {"name": "r²SCAN perturbation theory, at 0 K", "program": "dft", "known_error": "In our tests against measurements, in r²SCAN, electronic permittivities of main-group and closed-shell compounds were typically 4% too high (65 crystals), and static ones from 20 to 40 were 16% off (20, mostly measured at room temperature)."}, "notes": ["The indices and the reflectance, at normal incidence, hold well below the gap and above the vibrations, and the polarisability is by Clausius and Mossotti's relation. A single permittivity is a mean over directions, and the single index and the reflectance follow from the mean electronic permittivity. The principal indices are listed lowest first, and the birefringence is their spread.", "Tensors have x along a and y in the plane of a and b, and a Born tensor is that of the atom at its site's listed position, with a row for each direction of the field. An element's sites are numbered in the structure's order.", "The listed frequencies are harmonic, at Γ and transverse, with each degenerate set given once. Stability away from Γ wasn't calculated.", "The remaining notes are on the crystal's structure and ground state.", "The gap in r²SCAN is typically 20 to 30% too narrow, by our tests."], "caution": "Some of these results are doubtful; see the notes after them.", "values": {"static_permittivity": 37.5, "electronic_permittivity": 4.0, "ionic_permittivity": 33.5, "refractive_index": 2.0, "principal_refractive_indices": [1.994, 1.994, 2.015], "birefringence": 0.021, "reflectance_below_the_gap": 0.111, "electronic_polarisability_Å3_per_formula_unit": 5.03, "static_permittivity_tensor": [[32.6, 0, 0], [0, 32.6, 0], [0, 0, 47.4]], "electronic_permittivity_tensor": [[3.98, 0, 0], [0, 3.98, 0], [0, 0, 4.06]], "born_charges_e": [{"site": "Ba1", "mean": 2.73, "tensor": [[2.7, 0, 0], [0, 2.7, 0], [0, 0, 2.78]]}, {"site": "Ba2", "mean": 2.54, "tensor": [[2.46, 0, 0], [0, 2.46, 0], [0, 0, 2.72]]}, {"site": "Ba3", "mean": 2.74, "tensor": [[2.7, 0, 0], [0, 2.7, 0], [0, 0, 2.82]]}, {"site": "Ba4", "mean": 2.54, "tensor": [[2.46, 0, 0], [0, 2.46, 0], [0, 0, 2.72]]}, {"site": "Ba5", "mean": 2.74, "tensor": [[2.7, 0, 0], [0, 2.7, 0], [0, 0, 2.82]]}, {"site": "O1", "mean": -2.64, "tensor": [[-2.58, 0, 0], [0, -2.58, 0], [0, 0, -2.75]]}, {"site": "O2", "mean": -2.75, "tensor": [[-2.7, 0, 0], [0, -2.7, 0], [0, 0, -2.86]]}, {"site": "O3", "mean": -2.64, "tensor": [[-2.58, 0, 0], [0, -2.58, 0], [0, 0, -2.75]]}, {"site": "O4", "mean": -2.64, "tensor": [[-2.58, 0, 0], [0, -2.58, 0], [0, 0, -2.75]]}], "infrared_active_frequencies_cm-1": [27, 47, 60, 62, 65, 114, 121, 130, 149, 151, 164, 181, 209, 402, 408, 417], "permittivity_that_each_adds": [0.02, 0.1, 0.0, 2.16, 0.21, 0.0, 14.4, 3.16, 13.0, 0.0, 0.0, 0.09, 0.36, 0.0, 0.0, 0.0], "other_optical_frequencies_cm-1": [13, 14, 25, 31, 31, 34, 43, 50, 53, 60, 61, 61, 64, 64, 88, 90, 113, 124, 127, 134, 136, 136, 143, 151, 161, 161, 164, 171, 176, 195, 198, 205, 207, 210, 401, 402, 402, 405, 405, 409, 410, 413, 415, 415, 417, 418], "highest_polar_longitudinal_frequency_cm-1": 417}, "measured": ["Measured on BaO (rocksalt, Fm-3m): electronic permittivity 3.83.", "Measured on BaO (Fm-3m): electronic permittivity 3.9 (square of refractive index).", "Measured on BaO (rock-salt, Fm-3m): electronic permittivity 3.8.", "Measured on BaO (Fm-3m): highest zone-centre phonon 146 cm⁻¹ (infrared TO mode).", "Measured on BaO (Fm-3m): refractive index 1.98 (at 589.3 nm, 293 K).", "Measured on BaO (rock-salt, Fm-3m): refractive index 1.98 (at 589 nm).", "Measured on BaO (rocksalt, Fm-3m): static permittivity 34.", "Measured on BaO (Fm-3m): static permittivity 34 (at 248 and 333 K, 600 MHz).", "Measured on BaO (cubic): static permittivity 34 (at 1 MHz).", "Measured on BaO (rock salt, Fm-3m): zone-centre LO phonon 13.02 THz (300 K, inelastic neutron scattering).", "Measured on BaO (cubic, Fm-3m): zone-centre LO phonon 425 cm⁻¹."], "structure": {"cell": {"a": 3.865, "c": 52.048}, "sites": [["Ba", "2a", 0, 0, 0], ["Ba", "2c", "1/3", "2/3", 0.25], ["Ba", "4e", 0, 0, 0.1252], ["Ba", "4f", "1/3", "2/3", 0.0626], ["Ba", "4f", "1/3", "2/3", 0.6874], ["O", "4e", 0, 0, 0.2184], ["O", "4f", "1/3", "2/3", 0.1563], ["O", "4f", "1/3", "2/3", 0.531], ["O", "4f", "1/3", "2/3", 0.5942]], "relaxed_in": "r²SCAN", "starting_structure": "a calculated one from the Materials Project"}, "ground_state": {"method": "r²SCAN", "program": "dft", "energy_above_hull_meV_per_atom": 10, "magnetic_order": "none"}, "notes_on_the_results": {"notes": ["Of the 33.5 that the ions add to the mean permittivity, 14.4 comes from the vibration at 121 cm⁻¹ (kinetic energy 90% O and 10% Ba), 13.0 from that at 149 cm⁻¹ (89% O and 11% Ba) and 3.16 from that at 130 cm⁻¹ (92% O). The lowest vibration that adds 0.1 or more is at 62 cm⁻¹ (98% Ba), and adds 2.16. The polar vibrations' mean frequency, weighted by what each adds and taken over inverse squares, is 118 cm⁻¹.", "The lowest optical vibration's kinetic energy is 90% Ba and 10% O, and the highest one's 93% O.", "The lowest frequency is too near zero to tell whether the crystal would distort, since for such a vibration a real one under 20 cm⁻¹ can't be told from an imaginary one.", "The structure's symmetry forbids piezoelectricity.", "The remaining notes are on the crystal's structure and ground state.", "The crystal's relaxation began in space group Cmcm with 32 atoms in the primitive cell, and ended within 0.03 Å of the higher symmetry of space group P6_3/mmc.", "The crystal lies 10 meV per atom above another structure of this formula, a measured one (COD 9008599) in space group Fm-3m."]}, "run_times": {"this_property": ["r²SCAN DFPT Γ-point phonons, permittivity and Born charges with their ground state (32 atoms, 49 k-points, further k-points of its own for the field's response): 5.0 min on 16 vCPUs (Intel Xeon)."]}}